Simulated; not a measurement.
{"formula": "Ag2GeF6", "space_group": "P2_1/c", "property": "phonon spectrum", "method": {"name": "harmonic phonons by finite displacements in r²SCAN", "program": "The DFT code for the forces and phonopy 4.13 for the interpolation, with our own scripts for the force constants and sums", "known_error": "In our tests of r²SCAN on insulators without moments, the highest optical frequency at Γ, without any longitudinal shift, was typically 1.3% from the measured one (91 crystals) and the entropy at 298 K 1.2% (62), with nine in ten within about 6 and 4%, but one soft polar mode was 30% too low."}, "notes": ["The force constants are from frozen waves at 8 distinct wavevectors, on a superlattice that is at least 11 Å across.", "The LO–TO splitting is from Born charges and ε∞ found by perturbation theory with r²SCAN.", "The optical frequencies at Γ are without the shift of the longitudinal modes.", "The sums over the modes are given whether or not the crystal survives to each temperature, and leave out anharmonicity and thermal expansion.", "An instability between the calculated wavevectors could be missed, as could a weak one to a uniform strain.", "The Debye temperature is that of a Debye spectrum with the same mean frequency, and can lie far from the usual one, which rests on the sound waves.", "The dispersion's lines are in the reciprocal axes of the conventional cell, and run from Γ up to the wave that doubles the primitive cell. A point with * is interpolated, which is least sure for the lowest branches, and can make a real mode imaginary. At ζ = 0 the longitudinal modes have their shift for that direction.", "Wavevectors q are in the reciprocal axes of the conventional cell.", "The remaining notes are on the crystal's structure and ground state.", "The crystal lies 6 meV per atom above another structure of this formula, one from Alexandria in space group P2_1/c too but with its atoms arranged differently.", "r²SCAN puts Cu's and Ag's filled d levels too high, so such a compound's gap is typically 1 to 2 eV too narrow, and can close."], "values": {"has_imaginary_modes": false, "highest_frequency_cm-1": 628, "optical_frequencies_at_gamma_cm-1": [29, 41, 43, 49, 59, 60, 63, 75, 75, 87, 89, 98, 103, 106, 108, 110, 113, 125, 129, 137, 148, 209, 211, 212, 226, 232, 248, 310, 314, 324, 326, 327, 330, 331, 334, 338, 338, 352, 361, 462, 470, 471, 487, 574, 578, 581, 590, 591, 599, 601, 610], "highest_longitudinal_frequency_at_gamma_cm-1": 628, "frequencies_at_zone_boundary_cm-1": {"q = (1/2, 0, 0)": [19, 25, 34, 38, 40, 47, 53, 59, 62, 62, 72, 80, 93, 95, 98, 101, 106, 107, 110, 115, 116, 128, 145, 154, 205, 211, 220, 226, 235, 235, 314, 316, 324, 325, 326, 328, 328, 334, 345, 351, 368, 369, 465, 472, 477, 484, 572, 578, 582, 586, 600, 600, 616, 620], "q = (0, 0, 1/2)": [19, 19, 25, 25, 35, 35, 53, 53, 69, 69, 72, 72, 87, 87, 95, 95, 114, 114, 122, 122, 125, 125, 144, 144, 211, 211, 219, 219, 240, 240, 314, 314, 327, 327, 331, 331, 335, 335, 344, 344, 364, 364, 466, 466, 478, 478, 577, 577, 586, 586, 600, 600, 619, 619], "q = (0, 1/2, 0)": [20, 20, 24, 24, 44, 44, 55, 55, 59, 59, 76, 76, 89, 89, 105, 105, 111, 111, 116, 116, 127, 127, 149, 149, 213, 213, 222, 222, 243, 243, 314, 314, 325, 325, 327, 327, 331, 331, 344, 344, 366, 366, 473, 473, 477, 477, 579, 579, 593, 593, 600, 600, 607, 607], "q = (0, 1/2, 1/2)": [21, 21, 28, 28, 30, 30, 55, 55, 66, 66, 74, 74, 94, 94, 101, 101, 111, 111, 117, 117, 124, 124, 148, 148, 211, 211, 222, 222, 243, 243, 316, 316, 326, 326, 326, 326, 332, 332, 345, 345, 362, 362, 471, 471, 480, 480, 577, 577, 582, 582, 600, 600, 617, 617], "q = (1/2, 0, 1/2)": [26, 26, 40, 40, 41, 41, 58, 58, 66, 66, 67, 67, 92, 92, 96, 96, 109, 109, 116, 116, 119, 119, 153, 153, 214, 214, 219, 219, 234, 234, 313, 313, 324, 324, 326, 326, 332, 332, 349, 349, 372, 372, 469, 469, 480, 480, 576, 576, 593, 593, 600, 600, 611, 611], "q = (1/2, 1/2, 0)": [27, 27, 38, 38, 50, 50, 53, 53, 55, 55, 68, 68, 92, 92, 105, 105, 113, 113, 114, 114, 128, 128, 152, 152, 216, 216, 222, 222, 238, 238, 312, 312, 322, 322, 328, 328, 330, 330, 357, 357, 360, 360, 476, 476, 480, 480, 589, 589, 590, 590, 597, 597, 600, 600], "q = (1/2, 1/2, 1/2)": [30, 30, 33, 33, 44, 44, 50, 50, 60, 60, 66, 66, 99, 99, 104, 104, 113, 113, 119, 119, 119, 119, 156, 156, 213, 213, 222, 222, 240, 240, 312, 312, 322, 322, 328, 328, 332, 332, 344, 344, 372, 372, 474, 474, 484, 484, 580, 580, 589, 589, 600, 600, 607, 607]}, "dispersion_cm-1": {"(ζ, 0, 0)": {"ζ = 0": [0, 0, 0, 29, 41, 43, 49, 59, 60, 63, 75, 75, 87, 89, 101, 106, 108, 110, 111, 113, 129, 137, 144, 148, 209, 212, 213, 227, 232, 248, 310, 314, 326, 327, 327, 330, 334, 337, 337, 352, 361, 376, 462, 470, 471, 487, 574, 578, 589, 591, 599, 601, 610, 625], "ζ = 1/4*": [9, 17, 30, 32, 35, 44, 54, 64, 65, 68, 72, 72, 87, 91, 92, 93, 107, 113, 115, 120, 122, 127, 147, 151, 211, 211, 218, 222, 233, 241, 312, 314, 325, 326, 329, 330, 331, 333, 341, 355, 363, 373, 467, 468, 474, 486, 576, 576, 587, 591, 599, 600, 608, 623], "ζ = 1/2": [19, 25, 34, 38, 40, 47, 53, 59, 62, 62, 72, 80, 93, 95, 98, 101, 106, 107, 110, 115, 116, 128, 145, 154, 205, 211, 220, 226, 235, 235, 314, 316, 324, 325, 326, 328, 328, 334, 345, 351, 368, 369, 465, 472, 477, 484, 572, 578, 582, 586, 600, 600, 616, 620]}, "(0, ζ, 0)": {"ζ = 0": [0, 0, 0, 31, 41, 43, 49, 59, 60, 63, 75, 75, 87, 89, 99, 103, 106, 108, 110, 125, 125, 137, 141, 148, 211, 212, 212, 226, 233, 248, 310, 314, 324, 327, 330, 331, 334, 335, 338, 352, 361, 373, 462, 470, 471, 487, 578, 581, 588, 590, 599, 601, 609, 620], "ζ = 1/4*": [14, 17, 19, 29, 40, 45, 52, 58, 60, 60, 74, 81, 82, 94, 100, 100, 107, 111, 112, 124, 127, 132, 140, 151, 212, 212, 217, 225, 236, 247, 311, 315, 325, 326, 329, 330, 331, 334, 339, 355, 358, 371, 468, 472, 473, 482, 578, 584, 585, 594, 600, 600, 604, 616], "ζ = 1/2": [20, 20, 24, 24, 44, 44, 55, 55, 59, 59, 76, 76, 89, 89, 105, 105, 111, 111, 116, 116, 127, 127, 149, 149, 213, 213, 222, 222, 243, 243, 314, 314, 325, 325, 327, 327, 331, 331, 344, 344, 366, 366, 473, 473, 477, 477, 579, 579, 593, 593, 600, 600, 607, 607]}, "(0, 0, ζ)": {"ζ = 0": [0, 0, 0, 29, 41, 43, 49, 59, 60, 63, 75, 75, 87, 89, 103, 106, 108, 110, 113, 124, 129, 131, 137, 148, 209, 212, 212, 226, 232, 249, 310, 314, 326, 327, 330, 331, 334, 338, 338, 352, 361, 366, 462, 470, 471, 487, 574, 578, 584, 591, 599, 601, 610, 628], "ζ = 1/4*": [11, 12, 21, 27, 35, 41, 51, 57, 62, 66, 74, 75, 85, 90, 96, 102, 111, 112, 117, 125, 128, 128, 139, 147, 210, 212, 214, 224, 234, 246, 312, 315, 326, 327, 329, 332, 333, 337, 340, 350, 362, 365, 463, 469, 473, 484, 575, 579, 584, 590, 599, 600, 613, 625], "ζ = 1/2": [19, 19, 25, 25, 35, 35, 53, 53, 69, 69, 72, 72, 87, 87, 95, 95, 114, 114, 122, 122, 125, 125, 144, 144, 211, 211, 219, 219, 240, 240, 314, 314, 327, 327, 331, 331, 335, 335, 344, 344, 364, 364, 466, 466, 478, 478, 577, 577, 586, 586, 600, 600, 619, 619]}}, "density_of_states": {"bin_width_cm-1": 40, "percent_of_modes": [9, 14, 15, 8, 0, 10, 1, 4, 15, 3, 0, 6, 2, 0, 9, 5]}, "mean_frequency_cm-1": 259, "mean_frequency_by_element_cm-1": {"Ag": 76, "Ge": 301, "F": 313}, "debye_temperature_of_the_mean_frequency_K": 497, "widest_gap_cm-1": 85, "branch_groups": [{"branches": 24, "range_cm-1": [0, 156], "kinetic_energy_percent": {"Ag": 49, "F": 40, "Ge": 11}}, {"branches": 6, "range_cm-1": [205, 250], "kinetic_energy_percent": {"F": 97}}, {"branches": 12, "range_cm-1": [310, 380], "kinetic_energy_percent": {"F": 86, "Ge": 13}}, {"branches": 4, "range_cm-1": [462, 487], "kinetic_energy_percent": {"F": 100}}, {"branches": 8, "range_cm-1": [572, 628], "kinetic_energy_percent": {"F": 78, "Ge": 21}}], "zero_point_energy_meV_per_atom": 48.2, "vibrational_free_energy_meV_per_atom": {"50 K": 47, "100 K": 42, "200 K": 24, "298 K": -4, "600 K": -128, "1000 K": -349}, "vibrational_entropy_J_per_K_mol_atoms": {"50 K": 5.8, "100 K": 12.5, "200 K": 23.0, "298 K": 30.8, "600 K": 46.7, "1000 K": 59.0}, "isochoric_heat_capacity_J_per_K_mol_atoms": {"50 K": 7.3, "100 K": 12.2, "200 K": 18.2, "298 K": 21.1, "600 K": 23.8, "1000 K": 24.5}, "isochoric_specific_heat_at_298_K_J_per_g_K": 0.471, "mean_on_site_force_constant_N_per_m": {"Ag": 51, "Ge": 584, "F": 145}, "rms_displacement_along_one_axis_at_298_K_Å": {"Ag": 0.196, "Ge": 0.164, "F": 0.209}, "rms_displacement_along_one_axis_at_0_K_Å": {"Ag": 0.054, "Ge": 0.046, "F": 0.074}, "rms_displacement_by_axis_at_298_K_Å": {"Ag": {"a": 0.183, "b": 0.205, "c": 0.198}, "Ge": {"a": 0.165, "b": 0.167, "c": 0.167}, "F": {"a": 0.203, "b": 0.215, "c": 0.211}}}, "structure": {"cell": {"a": 5.76, "b": 5.705, "c": 9.539, "beta": 125.2}, "sites": [["Ag", "4e", 0.2754, 0.0441, 0.761], ["Ge", "2a", 0, 0, 0], ["F", "4e", 0.1223, 0.0342, 0.2206], ["F", "4e", 0.2257, 0.7463, 0.0575], ["F", "4e", 0.2872, 0.1852, 0.0399]], "relaxed_in": "r²SCAN", "starting_structure": "a calculated one from the Alexandria database"}, "ground_state": {"method": "r²SCAN", "program": "dft", "energy_above_hull_meV_per_atom": 6, "magnetic_order": "none"}, "notes_on_the_results": {"notes": ["The zone's boundary is listed only where a wave doubles the cell. The softest mode there has 55% of its kinetic energy on Ag, 27% on F and 19% on Ge."]}, "run_times": {"this_property": ["r²SCAN single point, 31 runs (18 atoms, 64 k-points): 20 to 36 s each on 4 vCPUs (AMD EPYC), summing to 16 min.", "r²SCAN single point, 101 runs (36 atoms, 32 k-points): 14 to 33 s each on 16 vCPUs, summing to 30 min.", "r²SCAN DFPT permittivity and Born charges with their ground state (18 atoms, 60 k-points, further k-points of its own for the field's response): 47 s on 16 vCPUs (AMD EPYC).", "phonopy, phonon spectrum and thermal properties from given force constants (18 atoms): 5 s on 4 vCPUs (AMD EPYC).", "phonopy, phonon density of states from given force constants (18 atoms): 2 s on 4 vCPUs (AMD EPYC).", "phonopy, phonon dispersion from given force constants (18 atoms): 2 s on 4 vCPUs (AMD EPYC).", "Together these used 9.3 vCPU-hours."]}}